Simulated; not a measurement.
{"formula": "MgRh2Ge2", "space_group": "P2_1/m", "property": "relaxed structure and formation energy", "method": {"name": "r²SCAN", "program": "dft", "known_error": "On alloys and other crystals with few anions or none in our tests, it missed measured formation enthalpies by 0.05 eV per atom and volumes by 1.5% on average. Its competing phases and elements may have used any of our builds. Put on one zero, their energies agreed within 0.13 meV per atom in nine of ten, but about one magnetic run in fifty ended in another state."}, "notes": ["A learned potential took the relaxation's first steps, and DFT finished it. No distortion of lower symmetry was looked for, except any that an order of spins or orbitals brings, so the crystal may be unstable against one.", "The hull is built from a list of measured and predicted phases of these elements, in the same method. Most of those were relaxed by a learned potential and then loosely by DFT, which in a few left the potential's cell as it was.", "In our tests the cohesive energies of 22 transition metals missed by 0.4 eV per atom on average, and a compound carries its elements' errors in proportion.", "The states at the Fermi level are averaged over about 0.1 eV.", "A label such as Rh1 counts that element's sites, in the structure's order.", "The formation energy is relative to hcp Mg, fcc Rh and diamond Ge."], "values": {"formation_energy_eV_per_atom": -0.513, "energy_above_hull_meV_per_atom": 73, "cohesive_energy_eV_per_atom": 4.58, "band_gap_eV": 0.0, "states_at_fermi_level_per_eV_per_atom": 0.45, "unenhanced_sommerfeld_coefficient_mJ_per_K2_per_mol_of_atoms": 1.06, "density_g_per_cm3": 7.73, "volume_Å3_per_atom": 16.12, "magnetic_order": "none", "dimensions_of_bonding": 3, "is_polar": false, "nearest_neighbours_Å": {"Rh–Ge": 2.37, "Mg–Rh": 2.71}, "neighbours": {"Mg": "7 Rh at 2.71 to 3.23 Å and 8 Ge at 2.96 to 3.30 Å [1 more Ge at 3.70 Å]", "Rh1": "5 Ge at 2.37 to 2.52 Å, 3 Mg (2 at 2.76 and 1 at 2.97 Å) and 2 Rh at 3.06 Å", "Rh2": "4 Ge (1 at 2.49, 1 at 2.51 and 2 at 2.53 Å), 4 Mg (2 at 2.71, 1 at 3.02 and 1 at 3.23 Å) and 3 Rh (2 at 3.05 and 1 at 3.21 Å)", "Ge1": "5 Rh at 2.45 to 2.53 Å, 1 Ge at 2.88 Å and 5 Mg (1 at 2.96, 2 at 3.23 and 2 at 3.30 Å)", "Ge2": "4 Rh (1 at 2.37, 1 at 2.42 and 2 at 2.52 Å), 3 Ge (2 at 2.70 and 1 at 2.88 Å) and 3 Mg (1 at 3.05 and 2 at 3.13 Å) [1 more Mg at 3.70 Å]"}, "lowest_mixture_of_other_formulas": [{"formula": "MgRhGe", "space_group": "Pnma", "share_of_atoms": 0.6, "formation_energy_eV_per_atom": -0.605, "structure_is_from": "Alexandria"}, {"formula": "RhGe", "space_group": "Pnma", "share_of_atoms": 0.4, "formation_energy_eV_per_atom": -0.558, "structure_is_from": "the Materials Project"}], "energy_above_that_mixture_meV_per_atom": 73}, "structure": {"cell": {"a": 4.676, "b": 4.3, "c": 8.218, "beta": 102.69}, "sites": [["Mg", "2e", 0.1691, 0.25, 0.2683], ["Rh", "2e", 0.1228, 0.25, 0.902], ["Rh", "2e", 0.7377, 0.25, 0.5266], ["Ge", "2e", 0.2833, 0.25, 0.6376], ["Ge", "2e", 0.6536, 0.25, 0.9678]], "relaxed_in": "r²SCAN", "before_relaxation": {"source": "a calculated one from the Alexandria database", "space_group": "P2_1/m", "cell": {"a": 4.732, "b": 4.37, "c": 8.205, "beta": 103.06}, "sites": [["Mg", "2e", 0.1765, 0.25, 0.2671], ["Rh", "2e", 0.1207, 0.25, 0.902], ["Rh", "2e", 0.7371, 0.25, 0.5262], ["Ge", "2e", 0.2837, 0.25, 0.6364], ["Ge", "2e", 0.6539, 0.25, 0.9709]]}}, "notes_on_the_results": {"notes": ["Another structure of this formula, one built by analogy with a form of CaRh₂Ge₂, in space group I4/mmm, lies 3 meV per atom above the crystal, which counts as a tie, and its volume is about 5% larger.", "No lower state came from starting with parallel or opposed spins."]}, "run_times": {"relaxation_and_ground_state": ["The learned potential PET-MAD, first guess at the structure, which DFT may not use (10 atoms): 15 s on 4 vCPUs (AMD EPYC).", "r²SCAN single point, 5 runs (10 atoms): from 10 s (196 k-points, light settings) to 16 s (60 k-points, spin-polarised) on 4 vCPUs (AMD EPYC), summing to 61 s.", "r²SCAN single point, 9 runs: from 9 s (10 atoms, 196 k-points, spin-polarised, light settings) to 86 s (20 atoms, 112 k-points, spin-polarised, light settings) on 16 vCPUs, summing to 3.5 min.", "r²SCAN relaxation (10 atoms, 252 k-points, 8 steps): 18 s on 16 vCPUs (AMD EPYC).", "r²SCAN single point with band energies (10 atoms, 280 k-points, bands at 384 k-points): 15 s on 16 vCPUs (AMD EPYC).", "Together these used 69 vCPU-minutes."]}}